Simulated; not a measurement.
{"formula": "Ba3Pd2Ag3", "space_group": "Cmcm", "property": "relaxed structure and formation energy", "method": {"name": "r²SCAN", "program": "dft", "known_error": "On alloys and other crystals with few anions or none in our tests, it missed measured formation enthalpies by 0.05 eV per atom and volumes by 1.5% on average. Its competing phases and elements may have used any of our builds. Put on one zero, their energies agreed within 0.13 meV per atom in nine of ten, but about one magnetic run in fifty ended in another state."}, "notes": ["A learned potential took the relaxation's first steps, and DFT finished it. No distortion of lower symmetry was looked for, except any that an order of spins or orbitals brings, so the crystal may be unstable against one.", "The hull is built from a list of measured and predicted phases of these elements, in the same method. Most of those were relaxed by a learned potential and then loosely by DFT, which in a few left the potential's cell as it was.", "In our tests the cohesive energies of 22 transition metals missed by 0.4 eV per atom on average, and a compound carries its elements' errors in proportion.", "The states at the Fermi level are averaged over about 0.1 eV.", "A label such as Ba1 counts that element's sites, in the structure's order.", "The formation energy is relative to bcc Ba, fcc Pd (ferromagnetic in r²SCAN, unlike the real metal; the moments lower that metal by about 10 meV per Pd atom) and fcc Ag.", "Our list of phases has no other structure of this formula, so none was compared."], "values": {"formation_energy_eV_per_atom": -0.402, "energy_above_hull_meV_per_atom": 30, "cohesive_energy_eV_per_atom": 3.27, "band_gap_eV": 0.0, "states_at_fermi_level_per_eV_per_atom": 0.35, "unenhanced_sommerfeld_coefficient_mJ_per_K2_per_mol_of_atoms": 0.82, "density_g_per_cm3": 6.59, "volume_Å3_per_atom": 29.88, "magnetic_order": "none", "dimensions_of_bonding": 3, "is_polar": false, "nearest_neighbours_Å": {"Pd–Ag": 2.74, "Ba–Pd": 3.34}, "neighbours": {"Ba1": "4 Pd at 3.34 Å and 5 Ag (2 at 3.36, 2 at 3.39 and 1 at 3.50 Å)", "Ba2": "4 Pd (2 at 3.38, 1 at 3.59 and 1 at 3.62 Å) and 7 Ag (3 at 3.44, 2 at 3.51 and 2 at 3.72 Å)", "Pd": "3 Ag (2 at 2.74 and 1 at 2.78 Å) and 6 Ba at 3.34 to 3.62 Å", "Ag1": "2 Pd at 2.78 Å (109° apart) and 7 Ba (2 at 3.39, 1 at 3.50 and 4 at 3.72 Å)", "Ag2": "2 Pd at 2.74 Å, 1 Ag at 2.75 Å and 6 Ba (1 at 3.36, 3 at 3.44 and 2 at 3.51 Å)"}, "lowest_mixture_of_other_formulas": [{"formula": "BaAg2", "space_group": "P6/mmm", "share_of_atoms": 0.562, "formation_energy_eV_per_atom": -0.291, "structure_is_from": "the Materials Project"}, {"formula": "Ba2Pd3", "space_group": "Cmce", "share_of_atoms": 0.312, "formation_energy_eV_per_atom": -0.626, "structure_is_from": "OQMD"}, {"formula": "BaPd", "space_group": "P6_3/mmc", "share_of_atoms": 0.125, "formation_energy_eV_per_atom": -0.589, "structure_is_from": "the Materials Project"}], "energy_above_that_mixture_meV_per_atom": 30}, "structure": {"cell": {"a": 4.617, "b": 11.976, "c": 17.292}, "sites": [["Ba", "4c", 0, 0.0923, 0.25], ["Ba", "8f", 0, 0.3656, 0.0872], ["Pd", "8f", 0, 0.3356, 0.6194], ["Ag", "4c", 0, 0.8, 0.25], ["Ag", "8f", 0, 0.0819, 0.0558]], "relaxed_in": "r²SCAN", "before_relaxation": {"source": "a calculated one from the Alexandria database", "space_group": "Cmcm", "cell": {"a": 4.66, "b": 12.103, "c": 17.499}, "sites": [["Ba", "4c", 0, 0.094, 0.25], ["Ba", "8f", 0, 0.3662, 0.0871], ["Pd", "8f", 0, 0.3338, 0.6194], ["Ag", "4c", 0, 0.8034, 0.25], ["Ag", "8f", 0, 0.0819, 0.0561]]}}, "notes_on_the_results": {"notes": ["The BaAg₂ in the mixture lies 7 meV per atom below a measured form, which is in space group Imma (COD 2009180).", "No lower state came from starting with parallel spins."]}, "run_times": {"relaxation_and_ground_state": ["The learned potential PET-MAD, first guess at the structure, which DFT may not use (16 atoms): 12 s on 4 vCPUs (Intel Xeon).", "r²SCAN single point, 2 runs (16 atoms): 37 s (24 k-points, spin-polarised) and 40 s (96 k-points, light settings) on 4 vCPUs (Intel Xeon).", "r²SCAN single point, 3 runs (16 atoms): from 25 s (96 k-points, spin-polarised, light settings) to 40 s (216 k-points) on 16 vCPUs (Intel Xeon), summing to 97 s.", "r²SCAN relaxation (16 atoms, 96 k-points, 4 steps): 33 s on 16 vCPUs (Intel Xeon).", "r²SCAN single point with band energies (16 atoms, 120 k-points, bands at 112 k-points): 94 s on 16 vCPUs (Intel Xeon).", "Together these used 66 vCPU-minutes."]}}